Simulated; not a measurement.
{"formula": "Ba2TeI2", "space_group": "P-3m1", "property": "one free layer's structure and bands, and the energy to peel it off the crystal", "method": {"name": "r²SCAN+rVV10, with HSE06 for the gap that is marked so", "program": "dft", "known_error": "In our tests its exfoliation energies lay within the wide scatter of measurements for three crystals and 35% under the one measurement for a fourth, the gaps of 11 monolayers were on average a fifth narrower than tunnelling spectra give on a substrate (which itself narrows them), and the ionisation energies of three dichalcogenides were within 0.15 eV of the usual values on a substrate, so that with the narrow gaps their affinities came out 0.4 to 0.6 eV too large, while wide-gap BN's ionisation energy was 1.5 eV too small. Those tests were all without HSE06."}, "notes": ["The layer's other figures leave out spin–orbit coupling.", "The shortest contact between the crystal's layers is I–I.", "The layer was relaxed with about 14 Å of vacuum between its images, keeping its symmetry, and wasn't tested for distortions or unstable vibrations. Its cell is converged to about 0.3% by its stress, with any steps made between relaxations in fixed cells.", "The space group and the ground state are the bulk crystal's, as are the sizes of the errors in the later notes, though their warnings about the method hold for the layer too.", "The remaining notes are on the crystal's structure and ground state.", "The gap in r²SCAN+rVV10 is typically 20 to 30% too narrow, by our tests.", "With spin–orbit coupling a gap in r²SCAN+rVV10 is usually too narrow, so it needn't be nearer the real one than the gap without."], "caution": "Some of these results are doubtful; see the notes after them.", "structure": {"free_layer": {"layer_group_in_its_standard_setting": "p-3m1", "cell": {"a": 5.018, "b": 5.018, "gamma": 120.0}, "columns": ["element", "x", "y", "height_Å"], "atoms": [["Ba", 0.6667, 0.3333, -2.016], ["Ba", 0.3333, 0.6667, 2.016], ["Te", 0.0, 0.0, 0.0], ["I", 0.3333, 0.6667, -3.857], ["I", 0.6667, 0.3333, 3.857]], "relaxed_in": "r²SCAN+rVV10"}, "bulk_crystal": {"cell": {"a": 5.068, "c": 10.635}, "sites": [["Ba", "2d", "1/3", "2/3", 0.1873], ["Te", "1a", 0, 0, 0], ["I", "2d", "1/3", "2/3", 0.6451]], "relaxed_in": "r²SCAN+rVV10", "starting_structure": "a calculated one from the Alexandria database"}}, "values": {"exfoliation_energy_meV_per_Å2": 9.9, "exfoliation_energy_meV_per_atom": 44, "layer_band_gap_eV": 3.03, "layer_gap_is_direct": false, "layer_least_direct_gap_eV": 3.29, "layer_valence_top_at": "Γ", "layer_conduction_bottom_at": "M", "layer_band_gap_hse06_eV": 3.48, "layer_band_gap_with_spin_orbit_eV": 2.78, "layer_ionisation_energy_eV": 6.56, "layer_electron_affinity_eV": 3.53, "layer_magnetic_order": "none", "layer_thickness_between_outermost_nuclei_Å": 7.71, "layer_strain_when_freed_percent": -1.0, "layer_spacing_in_the_crystal_Å": 10.63, "shortest_contact_between_layers_Å": 4.25}, "ground_state": {"method": "r²SCAN+rVV10", "program": "dft", "energy_above_hull_meV_per_atom": 61, "magnetic_order": "none"}, "notes_on_the_results": {"notes": ["Where the edges lie is less sure than the gap, since other valleys may come close.", "In HSE06, by the DFT code, at the same positions and without spin–orbit coupling, the layer's gap is 3.48 eV, indirect by 0.28 eV. The crystal's gap in HSE06 is 3.32 eV.", "In the DFT code's r²SCAN+rVV10, the layer's gap is 2.78 eV with spin–orbit coupling and 3.03 eV without.", "The remaining notes are on the crystal's structure and ground state.", "The crystal's relaxation began in space group C2/m with 5 atoms in the primitive cell, and ended within 0.03 Å of the higher symmetry of space group P-3m1."]}, "run_times": {"this_property": ["r²SCAN+rVV10 single point, 8 runs (5 atoms): from 7 s to 26 s (both of those: 75 k-points) on 4 vCPUs (Intel Xeon), summing to 2.0 min.", "r²SCAN+rVV10 relaxation in a fixed cell, 3 runs (5 atoms, 25 k-points, cell with vacuum): from 31 s (4 steps) to 36 s (6 steps) on 4 vCPUs (Intel Xeon), summing to 98 s.", "r²SCAN+rVV10 single point with band energies, 4 runs (5 atoms, 25 k-points, cell with vacuum): from 11 s (bands at 20 k-points) to 40 s (bands at 34 k-points) on 4 vCPUs (Intel Xeon), summing to 2.0 min.", "HSE06 single point with band energies, 2 runs (5 atoms): 11 s (16 k-points, bands at 1 k-point, cell with vacuum) and 13 s (42 k-points, bands at 2 k-points) on 16 vCPUs (Intel Xeon).", "r²SCAN+rVV10+SOC single point with band energies, 2 runs (5 atoms, 16 k-points, cell with vacuum): 9 s (with a search for the band edges over many further k-points) and 16 s (bands at 10 k-points) on 16 vCPUs.", "Together these used 35 vCPU-minutes."]}}